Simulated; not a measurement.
{"formula": "CuPt2Se4", "space_group": "P2/m", "property": "Bader charges", "method": {"name": "r²SCAN, with Bader's analysis of the density", "program": "our DFT code", "known_error": "In our tests on over 100 crystals, our DFT code's and VASP's mean charges of an element differed by 0.01 e in the median, and by about 0.3 e at most, in perchlorates, where our DFT code's match a calculation with all the electrons."}, "notes": ["Sites are numbered by element in the order of the structure's list, and are given only where an element's atoms differ by 0.05 e or more.", "A Bader charge is not an oxidation state: in a salt it's usually smaller, and in an alloy it also counts how the atoms share the space.", "Our own script averages the atoms' charges, and gives any maximum of the density on a bond between two like atoms of a non-metal or metalloid to those atoms.", "Electrons between the atoms, as in an electride, count as an atom's unless the density has a maximum there.", "The values leave out spin–orbit coupling.", "The remaining notes are on the crystal's structure and ground state.", "r²SCAN puts Cu's and Ag's filled d levels too high, so such a compound's gap is typically 0.6 to 1.1 eV too narrow, and can close."], "structure": {"cell": {"a": 6.536, "b": 7.304, "c": 6.69, "beta": 114.75}, "sites": [["Cu", "2m", 0.1595, 0, 0.3608], ["Pt", "1b", 0, 0.5, 0], ["Pt", "1h", 0.5, 0.5, 0.5], ["Pt", "2j", 0.5, 0.2497, 0], ["Se", "2m", 0.2484, 0, 0.7555], ["Se", "2n", 0.2408, 0.5, 0.7782], ["Se", "4o", 0.2806, 0.2679, 0.2309]], "relaxed_in": "r²SCAN", "starting_structure": "a calculated one, made by putting other elements into a structure from the Materials Project or the Crystallography Open Database and relaxing it with the learned potential PET-OMat"}, "values": {"mean_charges_e": {"Cu": 0.45, "Pt": 0.17, "Se": -0.2}, "charges_of_unlike_sites_e": {"Pt1": 0.16, "Pt2": 0.09, "Pt3": 0.21, "Se1": -0.37, "Se2": -0.07, "Se3": -0.17}, "mean_basin_volumes_Å3": {"Cu": 15.8, "Pt": 18.2, "Se": 23.2}}, "ground_state": {"method": "r²SCAN", "program": "our DFT code", "energy_above_hull_meV_per_atom": 15, "magnetic_order": "none"}, "run_times": {"this_property": ["Our DFT code, r²SCAN single point with Bader charges (14 atoms, 300 k-points): 42 s on 16 vCPUs (Intel Xeon)."]}}